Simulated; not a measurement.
{"formula": "Ti3GeC2", "space_group": "P6_3/mmc", "property": "the elastic constants, and the bulk, shear and Young's moduli", "method": {"name": "small strains, starting from the crystal as relaxed in vdW-DF2", "program": "VASP 6.6.1", "run_in": "vdW-DF2", "as_run": ["VASP strained the relaxed crystal, in vdW-DF2."], "in_general": "The cell is strained slightly along each independent direction, its atoms are relaxed, and the elastic constants are read from the stresses, in the ground state's own method and magnetic order. The moduli are Hill's means for a dense polycrystal at 0 K. They say how a perfect crystal gives at first, and nothing of when it yields or breaks. Our DFT code, VASP or ABINIT gives the forces and stresses, and our own scripts fit the constants to them. Outside our DFT code they also relax the atoms, and they correct VASP's stress for its cutoff."}, "notes": ["VASP strained the relaxed crystal, in vdW-DF2."], "structure": {"cell": {"a": 3.163, "c": 18.157}, "sites": [["Ti", "2a", 0, 0, 0], ["Ti", "4f", "1/3", "2/3", 0.1318], ["Ge", "2b", 0, 0, 0.25], ["C", "4f", "1/3", "2/3", 0.5721]], "relaxed_in": "vdW-DF2", "starting_structure": "a calculated one from the Materials Project"}, "values": {"bulk_modulus_in_GPa": 149, "shear_modulus_in_GPa": 106, "Young's_modulus_in_GPa": 258}, "notes_on_the_results": {"notes": ["Elastic constants in GPa (atoms relaxed under strains of about 2%, x along a and y in the plane of a and b): C₁₁ = 304, C₁₂ = 80.3, C₁₃ = 74.2, C₃₃ = 276, C₄₄ = 101.", "A polycrystal, by Hill's mean: bulk modulus 149 GPa, shear modulus 106 GPa, Young's modulus 258 GPa, Poisson's ratio 0.21."]}, "run_times": {"this_calculation": ["The learned potential PET-OMat, finite-difference Hessian to precondition DFT's relaxation, 4 runs (12 atoms): 7 to 8 s each on 4 vCPUs (Intel Xeon), summing to 30 s.", "VASP, vdW-DF2 relaxation in a fixed cell for the elastic constants, 4 runs (12 atoms, 1,296 k-points, 3 steps): 23 to 48 min each on 16 vCPUs, summing to 2.3 h.", "Together these used 37 vCPU-hours."]}}